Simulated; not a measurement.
{"formula": "LiBa2GaS4", "space_group": "P2_1/m", "property": "Seebeck coefficient against doping and temperature", "of": {"carriers": "holes"}, "method": {"name": "Boltzmann equation at a constant relaxation time, on r²SCAN's bands with spin–orbit coupling and without rVV10", "program": "The DFT code and BoltzTraP2 26.3.1", "known_error": "In our only tests with gaps over 1 eV in r²SCAN, on three oxides and TiCoSb, whose gaps reach 2.2 eV, it fell short of all 14 measured coefficients, typically by a third."}, "notes": ["BoltzTraP2 interpolated the bands from 398 k-points that symmetry leaves distinct, and misses further points near the edges by about 1 meV.", "Each mass is that of one parabolic band with as many holes and the same conductivity or Seebeck coefficient.", "While one sign of carrier conducts, the coefficient depends on how the relaxation time changes with energy, and not on its length. The second set of values has scattering in proportion to the density of states, which in doped crystals missed measurements by more, nearly always falling short, and sometimes had the wrong sign.", "The highest power factor is sought among the dopings of 10¹⁷ to 10²¹ per cm³ that give the coefficient the carriers' own sign, and leave the Fermi level within 0.5 eV of the gap.", "Doping only moves the Fermi level in the static crystal's bands, which is crude at 10²¹ per cm³. Phonon drag and polarons are left out, and whether the crystal can be so doped or so heated isn't calculated.", "The remaining notes are on the crystal's structure and ground state.", "The gap in r²SCAN+rVV10 is typically 20 to 30% too narrow, by our tests."], "caution": "Some of these results are doubtful; see the notes after them.", "values": {"net_doping_per_cm3": [1e+18, 1e+19, 1e+20, 1e+21], "seebeck_coefficient_microvolt_per_K": {"300 K": [546, 350, 168, 38], "600 K": [635, 437, 244, 77], "900 K": [685, 487, 291, 113]}, "seebeck_coefficient_with_scattering_by_density_of_states_microvolt_per_K": {"300 K": [483, 288, 117, 22], "600 K": [581, 383, 194, 40], "900 K": [632, 434, 239, 62]}, "seebeck_coefficient_by_axis_microvolt_per_K": {"best conducting": {"300 K": [548, 352, 170, 40], "600 K": [639, 441, 247, 78], "900 K": [686, 488, 292, 110]}, "second": {"300 K": [535, 338, 155, -6], "600 K": [609, 411, 216, 41], "900 K": [660, 462, 267, 112]}, "third": {"300 K": [530, 333, 144, 58], "600 K": [617, 419, 228, 120], "900 K": [705, 508, 317, 185]}}, "conductivity_over_relaxation_time_1e18_per_ohm_m_s": {"300 K": [0.034, 0.34, 3.2, 23], "600 K": [0.029, 0.29, 2.8, 22], "900 K": [0.025, 0.24, 2.4, 19]}, "conductivity_over_relaxation_time_by_axis_1e18_per_ohm_m_s": {"best conducting": {"300 K": [0.087, 0.87, 8.3, 64], "600 K": [0.076, 0.76, 7.4, 59], "900 K": [0.065, 0.65, 6.3, 51]}, "second": {"300 K": [0.01, 0.1, 0.95, 4.1], "600 K": [0.0077, 0.076, 0.72, 3.7], "900 K": [0.0057, 0.057, 0.54, 3.4]}, "third": {"300 K": [0.0048, 0.047, 0.42, 1.8], "600 K": [0.0034, 0.034, 0.31, 2.2], "900 K": [0.0028, 0.028, 0.27, 2.4]}}, "fermi_level_below_the_valence_band_top_eV": {"300 K": [-0.1, -0.04, 0.04, 0.2], "600 K": [-0.26, -0.14, -0.01, 0.19], "900 K": [-0.44, -0.26, -0.08, 0.16]}, "conductivity_mass_in_electron_masses": {"300 K": [0.83, 0.83, 0.87, 1.2], "600 K": [0.97, 0.98, 1.0, 1.3], "900 K": [1.1, 1.2, 1.2, 1.5]}, "seebeck_mass_in_electron_masses": {"300 K": [1.5, 1.5, 1.5, 1.3], "600 K": [1.5, 1.5, 1.5, 1.3], "900 K": [1.5, 1.5, 1.5, 1.4]}, "highest_power_factor_over_relaxation_time_1e10_W_per_m_K2_s": {"300 K": 9.2, "600 K": 20, "900 K": 28}, "doping_at_that_power_factor_per_cm3": {"300 K": 1e+20, "600 K": 3e+20, "900 K": 4e+20}, "seebeck_coefficient_at_that_power_factor_microvolt_per_K": {"300 K": 141, "600 K": 165, "900 K": 170}, "gap_of_these_bands_eV": 2.52}, "structure": {"cell": {"a": 7.211, "b": 6.952, "c": 8.226, "beta": 106.59}, "sites": [["Li", "2e", 0.2213, 0.25, 0.3055], ["Ba", "2e", 0.745, 0.25, 0.4367], ["Ba", "2e", 0.7599, 0.25, 0.9398], ["Ga", "2e", 0.2234, 0.25, 0.8042], ["S", "2e", 0.3957, 0.25, 0.0847], ["S", "2e", 0.4018, 0.25, 0.6132], ["S", "4f", 0.0116, 0.0011, 0.7471]], "relaxed_in": "r²SCAN+rVV10", "starting_structure": "a calculated one from the Open Quantum Materials Database"}, "ground_state": {"method": "r²SCAN+rVV10", "program": "dft", "energy_above_hull_meV_per_atom": 0, "magnetic_order": "none"}, "notes_on_the_results": {"notes": ["The bands have a gap of 2.52 eV, against a gap of 2.52 eV without spin–orbit coupling.", "Within 0.3 eV of their top, the valence bands have maxima at Γ (one valley) and at the zone-boundary point k = (0, 0, 0.5) (one valley, 0.22 eV lower). Here k is in the reciprocal axes of the conventional cell. Valleys with a barrier of under 15 meV between them count as one.", "The values without an axis are for grains of all orientations side by side. In so low a symmetry the axes are the conductivity's principal ones, which are found anew at each doping and temperature. It can conduct under 5% as well along the third as it does at best, so the coefficient there is of little use."]}, "run_times": {"this_property": ["r²SCAN single point (16 atoms, 24 k-points): 7 s on 4 vCPUs (AMD EPYC).", "r²SCAN single point (16 atoms, 96 k-points): 9 s on 16 vCPUs (AMD EPYC).", "r²SCAN single point with band energies (16 atoms, 24 k-points, bands at 85 k-points): 13 s on 16 vCPUs (AMD EPYC).", "r²SCAN single point with band energies, 2 runs (16 atoms, 24 k-points): 13 s (bands at 10 k-points) and 14 s (bands at 23 k-points) on 4 vCPUs (AMD EPYC).", "r²SCAN+SOC single point with band energies, 3 runs (16 atoms, 24 k-points): from 22 s (bands at 33 k-points) to 1.9 min (bands at 256 k-points) on 16 vCPUs (AMD EPYC), summing to 3.4 min.", "BoltzTraP2, band interpolation and Boltzmann transport (16 atoms, 13 bands, 398 irreducible k-points): 6 s on 4 vCPUs (AMD EPYC).", "BoltzTraP2, band interpolation and search for valleys (16 atoms, 13 bands, 398 irreducible k-points): 3 s on 4 vCPUs (AMD EPYC).", "Together these used 63 vCPU-minutes."]}}